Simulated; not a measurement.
{"formula": "GaTeCl", "space_group": "Pnnm", "property": "Raman spectrum", "method": {"name": "harmonic modes at Γ, from force constants by displacements in r²SCAN+rVV10, and Born charges and Raman tensors by perturbation theory in r²SCAN, with Placzek's formula for a powder's areas at 532 nm and 300 K, off resonance", "program": "The DFT code, with our own scripts for the modes, their symmetries and their areas", "known_error": "In our tests on 40 insulators, half of 110 measured Raman lines were met within 1.4%, and nine in ten within 7%; the line of largest area was the one that is measured strongest in 8 of 10 crystals (whose spectra we took from memory), and no efficiency was set against a measured one."}, "notes": ["Strongest means of largest area. Widths aren't calculated, and a narrow line may stand taller.", "Only a few kinds of bond are examined in naming a mode's motion, so it may also stretch others.", "The values leave out spin–orbit coupling.", "The remaining notes are on the crystal's structure and ground state.", "The gap in r²SCAN+rVV10 is typically 20 to 30% too narrow, by our tests.", "With spin–orbit coupling a gap in r²SCAN+rVV10 is usually too narrow, so it needn't be nearer the real one than the gap without."], "caution": "Some of these results are doubtful; see the notes after them.", "values": {"lines_allowed_by_symmetry": 18, "strongest_line_cm-1": 142, "strongest_line_percent_of_area": 38, "strongest_line_efficiency_1e-9_per_cm_per_sr": 1800, "total_efficiency_1e-9_per_cm_per_sr": 4700, "lines": [{"frequency_cm-1": 23, "symmetry": "B2g", "area_percent_of_strongest": null, "kinetic_energy_and_motion": "Te 57%, Ga 32%"}, {"frequency_cm-1": 26, "symmetry": "Ag", "area_percent_of_strongest": null, "kinetic_energy_and_motion": "Te 60%, Ga 31%"}, {"frequency_cm-1": 41, "symmetry": "B1g", "area_percent_of_strongest": null, "kinetic_energy_and_motion": "Te 62%, Ga 28%"}, {"frequency_cm-1": 60, "symmetry": "B3g", "area_percent_of_strongest": 19, "kinetic_energy_and_motion": "Te 44%, Ga 30%, Cl 26%"}, {"frequency_cm-1": 70, "symmetry": "Ag", "area_percent_of_strongest": 14, "kinetic_energy_and_motion": "Ga 37%, Te 35%, Cl 28%; shifts GaCl groups"}, {"frequency_cm-1": 78, "symmetry": "B2g", "area_percent_of_strongest": 37, "kinetic_energy_and_motion": "Cl 89%; turns GaCl groups"}, {"frequency_cm-1": 80, "symmetry": "B3g", "area_percent_of_strongest": "<1", "kinetic_energy_and_motion": "Cl 74%; turns GaCl groups"}, {"frequency_cm-1": 93, "symmetry": "B1g", "area_percent_of_strongest": 11, "kinetic_energy_and_motion": "Te 53%, Ga 25%, Cl 22%"}, {"frequency_cm-1": 127, "symmetry": "Ag", "area_percent_of_strongest": 35, "kinetic_energy_and_motion": "Cl 77%, Ga 17%; turns GaCl groups"}, {"frequency_cm-1": 128, "symmetry": "B1g", "area_percent_of_strongest": 2, "kinetic_energy_and_motion": "Cl 82%; turns GaCl groups"}, {"frequency_cm-1": 142, "symmetry": "Ag", "area_percent_of_strongest": 100, "kinetic_energy_and_motion": "Te 67%, Ga 17%, Cl 16%"}, {"frequency_cm-1": 171, "symmetry": "B1g", "area_percent_of_strongest": 1, "kinetic_energy_and_motion": "Te 52%, Ga 30%, Cl 18%"}, {"frequency_cm-1": 185, "symmetry": "B3g", "area_percent_of_strongest": 1, "kinetic_energy_and_motion": "Ga 58%, Te 42%; stretches Ga–Te"}, {"frequency_cm-1": 188, "symmetry": "B2g", "area_percent_of_strongest": 2, "kinetic_energy_and_motion": "Ga 64%, Te 36%; stretches Ga–Te"}, {"frequency_cm-1": 212, "symmetry": "Ag", "area_percent_of_strongest": 8, "kinetic_energy_and_motion": "Ga 66%, Te 33%; stretches Ga–Te"}, {"frequency_cm-1": 242, "symmetry": "B1g", "area_percent_of_strongest": "<1", "kinetic_energy_and_motion": "Ga 79%, Te 20%; stretches Ga–Te"}, {"frequency_cm-1": 364, "symmetry": "Ag", "area_percent_of_strongest": 33, "kinetic_energy_and_motion": "Cl 69%, Ga 31%; stretches Ga–Cl"}, {"frequency_cm-1": 367, "symmetry": "B1g", "area_percent_of_strongest": "<1", "kinetic_energy_and_motion": "Cl 69%, Ga 31%; stretches Ga–Cl"}], "optical_modes_by_where_symmetry_allows_them": {"Raman": "6Ag + 6B1g + 3B2g + 3B3g", "infrared": "2B1u + 5B2u + 5B3u", "neither Raman nor infrared": "3Au"}, "mean_electronic_permittivity": 5.59}, "structure": {"cell": {"a": 5.847, "b": 14.401, "c": 4.086}, "sites": [["Ga", "4g", 0.0168, 0.1875, 0], ["Te", "4g", 0.2417, 0.3455, 0], ["Cl", "4g", 0.2622, 0.0727, 0]], "relaxed_in": "r²SCAN+rVV10", "starting_structure": "a measured one from the Crystallography Open Database"}, "ground_state": {"method": "r²SCAN+rVV10", "program": "dft", "energy_above_hull_meV_per_atom": 0, "magnetic_order": "none"}, "notes_on_the_results": {"notes": ["Its lines under 50 cm⁻¹ aren't counted among the strongest, in the shares or in the efficiencies. They lie close to the laser's own line, and their areas go nearly as the inverse square of an unsure frequency. As calculated, and in percent of the strongest line above 50 cm⁻¹, those areas are 3 at 23, 15 at 26 and under 1 at 41 cm⁻¹.", "In the vibration at 142 cm⁻¹, with the largest move of an atom taken as 0.1 Å, the first-order changes of length include +0.06 to +0.08 Å for Ga–Te (2.63 to 2.64 Å long).", "With a least direct gap of only 2.69 eV in r²SCAN+rVV10, the Raman strengths are rough, and in our test a gap of 1.2 eV gave ZnO the wrong strongest line. They grow fast as a gap narrows, so any error in the gap shows in them, and a laser of 2.33 eV that is near the real gap, or above it, gives other strengths, by resonance.", "A separate calculation of its harmonic spectrum, by frozen waves, found no imaginary mode at its own wavevectors.", "The remaining notes are on the crystal's structure and ground state.", "Learned potentials relaxed some other structures of this formula and put them higher, and DFT didn't calculate them, so one may still be lower."]}, "run_times": {"this_property": ["r²SCAN+rVV10 finite-difference Γ-point phonons with their ground state (12 atoms, 48 k-points): 6 s on one H100 GPU.", "r²SCAN DFPT permittivity and Born charges with their ground state (12 atoms, 48 k-points, 210-point k-mesh for the density and further k-points of its own for the field's response): 1.7 min on 16 vCPUs (AMD EPYC).", "r²SCAN DFPT Raman tensors and χ⁽²⁾ with their ground state (12 atoms, 48 k-points, 352-point k-mesh for the density and further k-points of its own for the field's response): 5.0 min on 16 vCPUs (Intel Xeon).", "Together these used 1.8 vCPU-hours and 6 s of an H100."]}}